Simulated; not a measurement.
{"formula": "Mg2GeSe4", "space_group": "Pnma", "property": "orbital make-up of the electronic states", "method": {"name": "r²SCAN, with Löwdin's projections of the states", "program": "our DFT code", "known_error": "In our tests on 61 crystals, our DFT code and VASP agreed within 0.05 eV on a centre and 1 point on a share nine times in ten, but another choice of orbitals often changes a share by 10 to 60% of itself, and typically moves a centre by 0.1 eV, or by 0.3 for an early metal's d and 0.7 for a metal's p."}, "notes": ["Our DFT code projects the states on free atoms' orbitals, made orthogonal by Löwdin's method, and our own script averages over energy, so counts and shares are approximate.", "A shell's centre is the mean energy of the middle 80% of its filled states, over all its element's atoms, and its marks are the means around their 10% and 90% points. Its count includes its share of the bonds, so a formally empty shell has one too.", "Energies are from the valence-band top, and states are counted down to −17 eV. A shell may have gaps between its marks, so its centre is a mean and needn't be a level. Weight in a distant band can pull a mark far out, and the centre too.", "The shares of the highest filled and the lowest empty state are means over any states that are degenerate with them. Those within 0.3 eV can differ, since a flatter band nearby can outweigh that state.", "The rest of the states lies in shells that aren't named, such as most elements' outer s, or in no orbital, as between the atoms. Most metals' empty p shells aren't projected on, so their neighbours' counts and shares take in part of that weight.", "These states are calculated without spin–orbit coupling, which would split Se 4p.", "The remaining notes are on the crystal's structure and ground state.", "The gap in r²SCAN is typically 20 to 30% too narrow, by our tests."], "caution": "The crystal's structure or ground state is in some doubt; see the notes after the results.", "structure": {"cell": {"a": 13.503, "b": 7.856, "c": 6.341}, "sites": [["Mg", "4a", 0, 0, 0], ["Mg", "4c", 0.2312, 0.25, 0.4968], ["Ge", "4c", 0.4116, 0.25, 0.9108], ["Se", "4c", 0.0709, 0.25, 0.748], ["Se", "4c", 0.4073, 0.25, 0.2787], ["Se", "8d", 0.168, 0.5157, 0.2458]], "relaxed_in": "r²SCAN", "starting_structure": "a calculated one from the Materials Project"}, "values": {"filled_shells": {"Ge 4s": {"electrons_per_atom": 1.3, "centre_eV": -9.35, "lower_mark_eV": -13.7, "upper_mark_eV": -6.8}, "Ge 4p": {"electrons_per_atom": 2.2, "centre_eV": null, "lower_mark_eV": null, "upper_mark_eV": -2.1}, "Se 4p": {"electrons_per_atom": 4.9, "centre_eV": -1.99, "lower_mark_eV": -4.5, "upper_mark_eV": -0.5}}, "shares_within_0.3_eV_of_the_valence_band_top_percent": {"Se 4p": 98, "the rest": 2}, "shares_within_0.3_eV_of_the_conduction_band_bottom_percent": {"Se 4p": 55, "Ge 4s": 30, "Ge 4p": 1, "the rest": 13}, "shares_of_the_highest_filled_state_percent": {"Se 4p": 99, "the rest": 1}, "shares_of_the_lowest_empty_state_percent": {"Se 4p": 55, "Ge 4s": 31, "Ge 4p": 1, "the rest": 13}}, "ground_state": {"method": "r²SCAN", "program": "our DFT code", "energy_above_hull_meV_per_atom": 0, "magnetic_order": "none"}, "notes_on_the_results": {"notes": ["Part of Ge 4p lies far down, among the s bands, which pull its lower mark down to −12.4 eV, and can pull its centre too, which comes out at −5.52 eV, so neither is given as a value.", "The remaining notes are on the crystal's structure and ground state.", "Learned potentials relaxed some other structures of this formula and put them higher, and DFT didn't calculate them, so one may still be lower."]}, "run_times": {"this_property": ["Our DFT code, r²SCAN single point with density of states (28 atoms, 48 k-points, 252-point k-mesh for the density of states): 90 s on 16 vCPUs (AMD EPYC)."]}}